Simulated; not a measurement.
{"formula": "Mg3Au2Ga2", "space_group": "Cmmm", "property": "Bader charges", "method": {"name": "r²SCAN, with Bader's analysis of the density", "program": "our DFT code", "known_error": "In our tests on over 100 crystals, our DFT code's and VASP's mean charges of an element differed by 0.01 e in the median, and by about 0.3 e at most, in perchlorates, where our DFT code's match a calculation with all the electrons."}, "notes": ["A Bader charge is not an oxidation state: in a salt it's usually smaller, and in an alloy it also counts how the atoms share the space.", "Our own script averages the atoms' charges, and gives any maximum of the density on a bond between two like atoms of a non-metal or metalloid to those atoms.", "Electrons between the atoms, as in an electride, count as an atom's unless the density has a maximum there.", "The values leave out spin–orbit coupling."], "values": {"mean_charges_e": {"Mg": 1.59, "Au": -1.72, "Ga": -0.66}, "mean_basin_volumes_Å3": {"Mg": 6.2, "Au": 31.1, "Ga": 22.2}}, "structure": {"cell": {"a": 3.969, "b": 20.03, "c": 3.145}, "sites": [["Mg", "2a", 0, 0, 0], ["Mg", "4i", 0, 0.147, 0], ["Au", "4j", 0, 0.4245, 0.5], ["Ga", "4j", 0, 0.2871, 0.5]], "relaxed_in": "r²SCAN", "starting_structure": "a calculated one from the Alexandria database"}, "ground_state": {"method": "r²SCAN", "program": "our DFT code", "energy_above_hull_meV_per_atom": 90, "magnetic_order": "none"}, "run_times": {"this_property": ["Our DFT code, r²SCAN single point with Bader charges (7 atoms, 720 k-points): 21 s on 4 vCPUs (AMD EPYC)."]}}